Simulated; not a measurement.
{"material": "amorphous SiO₂/largely crystalline HfO₂ with an oxide layer of 75% V and 25% Tc", "family": "dipole layers between amorphous silica and largely crystalline hafnia", "design": {"dopant": "Tc", "codopant": "V", "share": 75}, "added_cations_1e14_per_cm2": {"Tc": 1.81, "V": 5.44}, "method": "Learned potentials made this structure. NEP89 quenched the two films, and PET-MAD relaxed them, and then, with every mass set to 25 u, melted the middle of the stack at 5000 K, held it at 3200 K for 4.5 ps, cooled it to 1400 K in 9 ps and then to 100 K, and relaxed it. r²SCAN at 500 eV (PAW, Γ point, dipole correction) then relaxed it for up to 12 steps, towards 0.12 eV/Å. Atoms tagged 0 stayed where the potentials put them, and those tagged 2 moved as one body. The undoped stacks' and crystalline oxides' values were calculated beforehand in the DFT code, with the same PAW files. A threshold shift is the vacuum step of a blank, which is the same stack with a layer of HfO₂, less this stack's. In trials with Tc alone, no chain of bonds joined the silica to the hafnia in 8 of 11 cells. The shift of such a cell is that of two separate faces with the oxide between them, and not of a bonded gate stack.", "check_against_measurements": "This method missed its check: for six elements, differences between mean shifts were 0.32 V off, where 0.25 was allowed and predicting no change gives 0.44. That supports a large change's direction, and not its size. The other quantities are unchecked. No measured shift was compared for Tc. No measured shift was compared for V.", "limits": "There is no silicon channel, gate metal or fixed charge, and the layer was put at the interface by hand. The potentials have no explicit long-range electrostatics. PET-MAD's energies favour large dipoles more than r²SCAN's do, so it probably exaggerates differences between layers. The slab's free faces can set its gap. The melt's height is fixed by an assumed volume for each oxide, which the added thickness mostly repeats.", "note": "This is one small glass. Its step scatters from glass to glass by 0.6 to 1.2 V, depending on the layer, so only the mean of many is a prediction. A state's shares are as the DFT code divides it among the atoms, and another division would give other shares.", "zero_of_the_shifts": "The blank only adds HfO₂ to HfO₂, which should shift nothing, yet its vacuum step lies 0.26 ± 0.05 V from that of the stack with no layer, for an unknown cause. So the zero of these shifts is unsure by about that much, and those from the blank were mostly more negative than the measured ones. This layer's mean shift is negative from the blank and positive from the stack with no layer, so the calculation doesn't show which way it moves a threshold.", "r2SCAN": {"vacuum_step_hafnia_less_silica_eV": -0.557, "slab_gap_eV": 1.18, "highest_filled_state_shares": {"O": 0.95, "Si": 0.0, "Hf": 0.05, "V": 0.0, "Tc": 0.0}, "lowest_empty_state_shares": {"O": 0.46, "Si": 0.01, "Hf": 0.0, "V": 0.08, "Tc": 0.45}, "threshold_shift_V": -0.408, "largest_force_left_eV_per_angstrom": 0.102, "dopants": {"Tc": {"effective_coordination_number": 3.81, "oxygen_bond_angstrom": 1.713, "share_of_its_oxygens_on_Si": 0.12, "share_of_its_oxygens_on_Hf": 0.12}, "V": {"effective_coordination_number": 3.6, "oxygen_bond_angstrom": 1.702, "share_of_its_oxygens_on_Si": 0.27, "share_of_its_oxygens_on_Hf": 0.32}}, "Si_O_Si_bridges": 45, "oxygens_on_one_Si": 7, "O_O_bonds": 0}, "HSE06_on_that_structure": {"vacuum_step_hafnia_less_silica_eV": -0.545, "slab_gap_eV": 2.139}, "structure_from_the_learned_potentials": {"cell_angstrom": [10.5, 10.5, 31.0], "elements": "O Si Si Si O O O Si O O O O O O O Si O O Si Si O O Si O O Si O O Si O Si O Si O Si O O O Si O O O O O Si Si O O O Si O O O O Si O O Si O O O O O Si O Si O Si Si Si O O O O Hf O O O Hf Hf O Hf O Hf Hf O O Hf O O O O Hf O O O O Hf Hf O O O Hf O O Hf O O O O Hf O Hf Hf O O Hf Hf Hf O O O O O O O O O Hf O O Hf Hf Hf Hf O O O O Hf O O O O O O O O V Tc O O O V O O O O Tc O O V V O O O O O V O O V O O", "tags": "000101011001010100111011011100010111100000010000100101010111101011000101121212111112222212121112122222221121222112121211212212111121221211222111111111111111111111111111111111", "positions_angstrom": [[7.743, 0.365, 5.766], [9.655, 6.299, 8.385], [7.18, 1.645, 6.641], [9.211, 6.926, 11.424], [1.966, 5.513, 5.968], [2.365, 3.337, 9.87], [10.245, 7.582, 7.6], [2.854, 9.684, 10.428], [2.786, 0.802, 10.664], [6.762, 8.245, 5.572], [7.498, 1.3, 8.219], [0.385, 1.775, 11.137], [8.402, 5.485, 7.734], [6.454, 9.491, 12.558], [0.429, 5.288, 8.306], [10.38, 1.073, 12.522], [3.124, 0.401, 6.993], [3.268, 7.054, 7.73], [1.977, 9.2, 13.241], [1.434, 6.282, 12.764], [5.141, 7.209, 12.248], [9.973, 4.476, 6.015], [4.317, 6.088, 11.414], [1.587, 7.615, 13.664], [5.882, 6.712, 7.559], [8.29, 5.844, 13.998], [8.793, 8.448, 11.772], [7.4, 10.146, 10.282], [1.796, 0.036, 7.862], [5.55, 1.588, 6.442], [4.544, 6.226, 8.317], [2.005, 8.911, 11.557], [3.195, 3.532, 8.409], [9.07, 6.678, 9.842], [1.287, 3.315, 13.848], [10.495, 2.378, 13.536], [8.7, 4.334, 14.567], [1.057, 1.199, 8.757], [6.973, 10.341, 8.768], [4.412, 6.795, 5.432], [4.245, 4.676, 7.935], [9.366, 8.758, 5.58], [4.045, 2.17, 8.518], [4.878, 4.552, 11.548], [7.913, 9.271, 6.161], [8.308, 4.665, 6.337], [7.144, 5.593, 5.533], [2.264, 9.379, 8.908], [7.72, 3.523, 17.348], [2.872, 6.86, 6.153], [5.365, 10.351, 8.41], [4.569, 6.467, 9.882], [7.734, 9.245, 7.81], [4.416, 9.28, 10.768], [6.051, 6.814, 5.947], [1.102, 4.933, 13.664], [7.751, 3.126, 6.311], [7.88, 9.794, 11.786], [0.805, 10.385, 13.078], [2.145, 9.648, 14.946], [9.393, 6.891, 14.567], [1.903, 3.441, 7.397], [8.27, 5.962, 12.391], [0.908, 4.65, 6.874], [0.221, 6.505, 11.743], [4.978, 8.852, 12.238], [0.64, 10.018, 6.891], [0.274, 8.526, 6.4], [4.538, 0.976, 7.56], [1.656, 1.854, 10.132], [1.712, 7.989, 5.762], [8.833, 0.5, 12.366], [0.685, 9.375, 19.88], [2.168, 5.93, 23.746], [9.747, 2.513, 21.511], [10.141, 2.434, 23.54], [8.691, 0.75, 21.624], [2.169, 9.43, 23.749], [4.564, 2.521, 21.366], [4.971, 5.879, 21.428], [8.334, 2.381, 19.706], [9.822, 5.795, 21.481], [6.084, 7.772, 21.916], [3.635, 9.429, 25.147], [6.299, 0.686, 24.045], [7.414, 2.437, 23.747], [4.887, 5.935, 23.563], [6.299, 7.684, 24.045], [8.771, 4.171, 21.831], [4.93, 0.683, 25.519], [8.985, 6.175, 17.041], [7.745, 4.186, 25.564], [7.09, 7.858, 20.111], [6.046, 6.224, 19.816], [5.908, 4.146, 21.966], [7.412, 9.435, 23.75], [5.879, 9.498, 19.946], [3.635, 2.428, 25.147], [8.892, 2.434, 25.128], [10.184, 7.684, 25.494], [7.743, 0.687, 25.562], [10.14, 5.933, 23.54], [3.634, 5.929, 25.145], [4.886, 9.434, 23.564], [7.499, 0.351, 17.719], [9.804, 9.448, 21.326], [2.487, 7.678, 25.563], [8.746, 7.493, 21.261], [2.487, 4.179, 25.563], [4.93, 7.68, 25.52], [1.055, 0.679, 24.028], [3.483, 0.67, 21.64], [2.065, 0.588, 20.132], [1.055, 4.179, 24.025], [8.492, 1.584, 15.414], [2.486, 0.679, 25.568], [1.961, 4.333, 20.078], [8.892, 5.933, 25.127], [1.972, 7.749, 20.334], [3.542, 7.557, 21.583], [10.185, 4.181, 25.496], [0.74, 0.769, 21.69], [10.182, 0.684, 25.495], [4.93, 4.183, 25.521], [6.277, 3.087, 15.16], [4.888, 2.436, 23.564], [6.021, 0.623, 21.958], [1.631, 1.411, 17.901], [4.558, 9.433, 21.466], [7.011, 8.078, 17.848], [2.169, 2.428, 23.749], [2.921, 6.165, 17.338], [1.054, 7.68, 24.025], [8.89, 9.433, 25.127], [7.095, 0.697, 20.243], [7.414, 5.934, 23.748], [0.74, 7.763, 21.942], [6.828, 6.052, 14.676], [7.745, 7.684, 25.562], [6.299, 4.185, 24.046], [10.14, 9.434, 23.54], [8.888, 5.001, 19.361], [8.404, 9.527, 19.822], [0.863, 4.137, 21.873], [4.722, 5.422, 16.669], [4.36, 7.235, 14.858], [3.257, 8.063, 16.99], [3.161, 9.414, 19.885], [9.147, 3.53, 18.744], [7.839, 9.334, 17.013], [2.529, 2.89, 12.862], [5.172, 2.217, 12.882], [9.572, 8.801, 16.849], [4.212, 3.451, 12.774], [3.8, 9.256, 13.333], [7.28, 9.338, 15.444], [1.065, 6.48, 16.555], [0.719, 6.037, 20.026], [7.864, 3.11, 15.661], [2.814, 2.459, 20.062], [3.034, 6.23, 19.261], [5.134, 5.802, 15.074], [1.322, 2.822, 17.094], [0.185, 3.096, 19.661], [2.782, 5.999, 11.901], [4.309, 4.572, 14.164], [10.146, 3.221, 17.119], [3.548, 4.464, 21.258], [9.996, 7.08, 16.247], [4.648, 10.1, 15.96], [1.749, 2.952, 15.386], [3.634, 8.978, 15.499], [2.156, 4.154, 17.887], [5.654, 2.041, 19.847]]}, "structure_after_r2SCAN": {"cell_angstrom": [10.5, 10.5, 31.0], "elements": "O Si Si Si O O O Si O O O O O O O Si O O Si Si O O Si O O Si O O Si O Si O Si O Si O O O Si O O O O O Si Si O O O Si O O O O Si O O Si O O O O O Si O Si O Si Si Si O O O O Hf O O O Hf Hf O Hf O Hf Hf O O Hf O O O O Hf O O O O Hf Hf O O O Hf O O Hf O O O O Hf O Hf Hf O O Hf Hf Hf O O O O O O O O O Hf O O Hf Hf Hf Hf O O O O Hf O O O O O O O O V Tc O O O V O O O O Tc O O V V O O O O O V O O V O O", "tags": "000101011001010100111011011100010111100000010000100101010111101011000101121212111112222212121112122222221121222112121211212212111121221211222111111111111111111111111111111111", "positions_angstrom": [[7.743, 0.365, 5.766], [9.655, 6.299, 8.385], [7.18, 1.645, 6.641], [9.283, 6.997, 11.438], [1.966, 5.513, 5.968], [2.375, 3.353, 9.863], [10.245, 7.582, 7.6], [2.892, 9.707, 10.408], [2.798, 0.821, 10.644], [6.762, 8.245, 5.572], [7.498, 1.3, 8.219], [0.425, 1.852, 11.144], [8.402, 5.485, 7.734], [6.507, 9.564, 12.545], [0.429, 5.288, 8.306], [10.436, 1.145, 12.53], [3.124, 0.401, 6.993], [3.268, 7.054, 7.73], [2.05, 9.275, 13.221], [1.509, 6.378, 12.752], [5.201, 7.285, 12.223], [9.973, 4.476, 6.015], [4.383, 6.137, 11.425], [1.724, 7.685, 13.678], [5.882, 6.712, 7.559], [8.498, 6.023, 14.137], [8.839, 8.523, 11.732], [7.429, 10.192, 10.276], [1.796, 0.036, 7.862], [5.55, 1.588, 6.442], [4.544, 6.226, 8.317], [2.071, 8.938, 11.549], [3.195, 3.532, 8.409], [9.098, 6.659, 9.867], [1.342, 3.449, 13.918], [10.618, 2.436, 13.556], [9.029, 4.55, 14.716], [1.057, 1.199, 8.757], [6.973, 10.341, 8.768], [4.412, 6.795, 5.432], [4.245, 4.676, 7.935], [9.366, 8.758, 5.58], [4.045, 2.17, 8.518], [4.963, 4.62, 11.629], [7.913, 9.271, 6.161], [8.308, 4.665, 6.337], [7.144, 5.593, 5.533], [2.264, 9.379, 8.908], [7.738, 3.894, 17.418], [2.872, 6.86, 6.153], [5.365, 10.351, 8.41], [4.59, 6.472, 9.878], [7.734, 9.245, 7.81], [4.462, 9.324, 10.729], [6.051, 6.814, 5.947], [1.11, 5.043, 13.625], [7.751, 3.126, 6.311], [7.934, 9.868, 11.777], [0.84, 10.419, 13.02], [2.223, 9.789, 14.88], [9.516, 7.182, 14.656], [1.903, 3.441, 7.397], [8.425, 6.076, 12.523], [0.908, 4.65, 6.874], [0.319, 6.662, 11.718], [5.04, 8.924, 12.2], [0.64, 10.018, 6.891], [0.274, 8.526, 6.4], [4.538, 0.976, 7.56], [1.67, 1.874, 10.117], [1.712, 7.989, 5.762], [8.881, 0.573, 12.372], [0.593, 9.994, 20.103], [2.057, 6.558, 23.965], [9.644, 3.13, 21.726], [10.03, 3.063, 23.759], [8.583, 1.379, 21.859], [2.058, 10.059, 23.968], [4.479, 3.145, 21.574], [4.896, 6.498, 21.65], [8.248, 2.944, 19.875], [9.748, 6.419, 21.712], [5.99, 8.402, 22.124], [3.524, 10.057, 25.366], [6.188, 1.314, 24.264], [7.304, 3.066, 23.966], [4.776, 6.564, 23.782], [6.188, 8.312, 24.264], [8.677, 4.801, 21.973], [4.819, 1.311, 25.738], [9.05, 6.663, 17.151], [7.634, 4.814, 25.782], [7.001, 8.478, 20.329], [5.947, 6.858, 20.018], [5.806, 4.762, 22.172], [7.301, 10.064, 23.969], [5.784, 10.112, 20.139], [3.524, 3.057, 25.366], [8.781, 3.063, 25.346], [10.073, 8.313, 25.713], [7.632, 1.315, 25.781], [10.029, 6.562, 23.759], [3.523, 6.558, 25.364], [4.776, 10.063, 23.782], [7.518, 0.832, 17.803], [9.713, 10.075, 21.549], [2.376, 8.307, 25.782], [8.659, 8.099, 21.454], [2.376, 4.808, 25.782], [4.819, 8.309, 25.739], [0.944, 1.308, 24.247], [3.38, 1.276, 21.856], [1.977, 1.202, 20.372], [0.944, 4.808, 24.244], [8.982, 1.874, 15.794], [2.375, 1.307, 25.787], [1.866, 4.933, 20.277], [8.781, 6.562, 25.346], [1.876, 8.359, 20.536], [3.445, 8.161, 21.766], [10.074, 4.809, 25.714], [0.632, 1.388, 21.91], [10.071, 1.312, 25.714], [4.819, 4.811, 25.74], [6.704, 3.084, 15.115], [4.777, 3.064, 23.783], [5.906, 1.245, 22.171], [1.576, 1.952, 18.112], [4.461, 10.043, 21.674], [7.047, 8.592, 18.05], [2.058, 3.056, 23.968], [2.966, 6.635, 17.499], [0.943, 8.309, 24.244], [8.78, 10.062, 25.346], [6.991, 1.306, 20.481], [7.303, 6.563, 23.967], [0.645, 8.381, 22.143], [7.057, 6.115, 14.886], [7.634, 8.312, 25.781], [6.188, 4.813, 24.265], [10.029, 10.062, 23.759], [8.797, 5.542, 19.441], [8.317, 10.154, 20.049], [0.771, 4.75, 22.07], [4.756, 5.851, 16.762], [4.8, 7.649, 14.878], [3.502, 8.433, 16.931], [3.071, 10.024, 20.086], [9.103, 4.062, 18.914], [7.845, 9.808, 17.135], [2.678, 3.037, 13.066], [5.299, 2.399, 13.061], [9.577, 9.277, 16.917], [4.346, 3.637, 12.97], [3.868, 9.387, 13.274], [7.221, 9.754, 15.59], [1.126, 7.057, 16.727], [0.621, 6.634, 20.225], [8.18, 3.343, 15.827], [2.729, 3.073, 20.286], [2.915, 6.858, 19.386], [5.321, 6.123, 15.202], [1.326, 3.327, 17.246], [0.117, 3.671, 19.858], [2.853, 6.045, 11.91], [4.528, 4.866, 14.273], [10.17, 3.799, 17.29], [3.457, 5.116, 21.419], [10.043, 7.561, 16.332], [4.639, 10.574, 15.811], [1.687, 3.269, 15.514], [3.792, 9.302, 15.421], [2.174, 4.661, 18.013], [5.566, 2.657, 20.055]]}, "run_times": ["melt and quench of 2 cells with the learned potential PET-MAD, 64 runs (174 atoms): 2,580 to 5,944 s each on 4 vCPUs (AMD EPYC, Intel Xeon).", "r²SCAN relaxation, 127 runs (174 atoms): 127 to 1,290 s each on 16 vCPUs (AMD EPYC, Intel Xeon).", "HSE06 single point, 4 runs (174 atoms): 1,443 to 2,003 s each on 16 vCPUs (Intel Xeon)."]}